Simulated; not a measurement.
{"step": "Ru(EtCp)2* → Ru(EtCp)* + (EtCp)*", "covered_by": "(EtCp)*, 2 in the cell, or 1.2 a nm²", "abbreviations": {"EtCp": "ethylcyclopentadienyl, C7H9"}, "face": "RuAl(100)", "about": "Part of a network of reactions for the thermal atomic layer deposition of RuAl on itself. The slab was cut from the crystal at rev-vdW-DF2's lattice (a = 2.993 Å), and is 8.8 Å thick, with its lowest 57% of atoms held and Al outermost. In rev-vdW-DF2 it had the lowest surface energy of 8 endings of 5 low-index faces that aren't polar, each in its smallest cell, at chemical potentials midway between those of the film's equilibria with its two neighbouring solids. In rev-vdW-DF2's tests of this slab with Cl, CO and an adatom, a finer k-mesh than the energies' moved an energy of adsorption by up to 0.02 eV (0.9%), a wider cell (where the site was the same) by 0.02 eV (0.9%), and more held layers by 0.02 eV (1.2%), where the percentages are of those energies' mean size.", "method": "Plane-wave PAW DFT in our DFT code. rev-vdW-DF2 made the structures and vibrations, from starts that learned potentials proposed, and r²SCAN+rVV10, optB88-vdW and RPBE are single points on those structures. optB88-vdW is close kin to rev-vdW-DF2, so their agreement shows little. RPBE has no dispersion, so it binds large fragments too weakly, to the slab and to each other. A star marks what is adsorbed. Energies are electronic, with no zero-point energy unless they say so. PET-MAD ran with D3 dispersion. The slab is Al72Ru54, with its lowest 72 atoms held, in a cell of 1.61 nm² by 30 Å, with a dipole correction. Its k-mesh is 2×2 shifted for structures and 3×3 for energies, which are extrapolated from a Gaussian smearing of 0.2 eV. Each energy had a search for lower electronic states. rev-vdW-DF2's also tested for a magnet, and the other methods have spin only where it found one. In a bond or a structure the slab's atoms are marked (s) and the layer's (l), and z is from the slab's highest atom under the layer alone. Atoms count as bonded within 1.22 times the sum of their covalent radii plus 0.1 Å, and hollows of different stacking aren't told apart. Wavenumbers are with the slab held still, so by the reduced mass the stretch of a bond to one of its atoms is too low, by up to about half where that atom is much the lighter. The layer is held still too, so the stretch of a heavy atom's bond to one of its light atoms can be several times too low. The layer's copies are spectators, and whatever the equation names is added to them. Every structure has that same count, which stay whole on the slab but are arranged anew, and its energy is taken against the layer alone, as its own search arranged it, which needn't be the lowest way. What is added can squeeze the spectators into the rest of a small cell, which can cost more than on a wide face at this coverage. Only a metal atom that is added, bare or in a complex, may bond to spectators, and not if one of its ligands is their like. Any other bond to one counts as another species, and so as another step. Whether such a layer would form, or last at a process's temperature, isn't tested here. Each reactant and product is at its lowest found, in a cell of its own with the whole layer. But Ru(EtCp)2* was sought by landing the free molecule, so a lower form may lie behind a barrier. A path may pass through such a form, and the values still count from the given one.", "the_layer_alone_in_rev-vdW-DF2": {"copies_by_their_bonds": {"C to 1 Al (×2)": 2}}, "search": "The learned potential PET-MAD began 64 scans, tried tops in 48 further arrangements of the spectators, and refined the lowest. DFT tried 4 of its lowest paths, and a lower one may exist. Moves between sites, of the spectators too, are taken to be faster than the step.", "known_errors": ["Against 15 barriers of small molecules on Ru, Rh, Ir and NiAl, derived from measurements (three are those of functionals that match molecular beams, one of them RPBE), the mean absolute error was 0.41 eV (46% of the mean size) in rev-vdW-DF2, 0.50 (55%) in r²SCAN+rVV10, 0.35 (39%) in optB88-vdW and 0.16 (18%) in RPBE. On average rev-vdW-DF2 put the 7 from the gas 0.56 eV (77%) too low, the 5 splittings on the surface 0.29 eV (31%) too low and the 3 recombinations 0.28 eV (22%) too high. In rev-vdW-DF2, 29 differences between them of over 0.2 eV (0.87 on average) were 58% off, and 86% had the right sign. So rev-vdW-DF2 missed our pass mark (0.2 eV and 25%, with differences under 50% off and 85% right in sign). RPBE met it. Trends between faces are barely tested. No measured case had a halogen, a precursor or a large ligand, or was on Mo or a silicide.", "In all 26 whole reactions that were checked against tabulated enthalpies (of metal halides, carbonyls and RuO₄), all four methods put the way from the gaseous precursor to the film too far uphill, by a mean 1.6 to 1.9 eV a molecule (47% to 57% of the mean size). Their spread doesn't show this error, and how it's shared among the steps is unknown.", "That check is of clean faces. Among spectators only two values were checked, water's binding among O on Ru and CO's barrier to burning among O on Rh (with 0.44 of a layer, against the measured 0.5), and the mean absolute error was 0.18 eV (20% of the mean size) in rev-vdW-DF2, 0.33 (37%) in r²SCAN+rVV10, 0.18 (21%) in optB88-vdW and 0.27 (30%) in RPBE. These are too few for a pass.", "A lower arrangement may exist. A fragment that is no step's reactant has seldom had such a start.", "Of 161 random states and tops on covered faces, a search twice as long from another seed found one lower by over 0.1 eV for 29 (18%), by 1.12 eV at most, and only a higher one for 25. It found one for 1 of the 2 that had none.", "In 14 random cases with no spin in the narrower cells, VASP's r²SCAN+rVV10 gave the saddles' heights over their two ends within 0.008 eV of this program's on average (1.0% of their mean size), and 0.04 eV at worst."], "outcome": "The top is a saddle that was converged on DFT's forces, with a negative curvature along its mode. DFT relaxations from its two sides gave the structures before and after it. Those could stop at 0.05 eV/Å, so either may be a shelf and no true minimum. The saddle's mode hardly changes the reacting Ru–C distance, so it's mainly another motion, such as a turn, a slide or an approach to the slab.", "top_above_the_reactants_eV": {"covered": {"rev-vdW-DF2": 2.56, "r²SCAN+rVV10": 3.08, "optB88-vdW": 2.48, "RPBE": 2.8, "range": "0.60 eV, 22% of their mean size (0.60 eV without RPBE)"}}, "top_above_the_free_molecule_eV": {"covered": {"rev-vdW-DF2": 1.7, "r²SCAN+rVV10": 2.36, "optB88-vdW": 1.33, "RPBE": 3.73, "range": "2.40 eV, 105% of their mean size (1.03 eV without RPBE)", "signs": "agree"}}, "rates": {"about": "By transition-state theory, at kT/h over the highest in free energy of the top and the two sides, with no tunnelling, diffusion or count of equivalent paths. Where two fragments meet, a constant is per site, and is to be multiplied by both coverages. The adsorbate's atoms vibrate harmonically on a rigid slab, with imaginary modes and those under 50 cm⁻¹ raised to that, which understates the entropy of what is loosely bound. They leave out the layer's own vibrations and the entropy of its arrangements. The products apart have no energy here, so no rise to them is counted.", "°C": [200, 300, 400], "forward": {"rev-vdW-DF2_zero_point_change_to_the_top_eV": -0.13, "rev-vdW-DF2_prefactor_over_the_top_at_300_°C_per_s": "4.5e+12", "log10_rate_constant_per_s": {"rev-vdW-DF2": [-13.4, -8.8, -5.6], "r²SCAN+rVV10": [-18.9, -13.4, -9.5], "optB88-vdW": [-12.5, -8.0, -4.9], "RPBE": [-15.9, -10.9, -7.3], "range": [6.4, 5.4, 4.6], "range_without_RPBE": [6.4, 5.4, 4.6]}}, "from_the_gas": {"about": "Of an ideal gas that is trapped at every collision, and then either leaves or takes this step, on 15 sites a nm². It assumes a free way to where the path begins, which may be a ready hole in the layer, so the real chance may be orders of magnitude lower.", "collisions_per_site_and_s_at_10_Pa": [4800.0, 4300.0, 4000.0], "log10_chance_per_collision_if_the_way_in_is_free": {"rev-vdW-DF2": [-22.7, -19.5, -17.2], "r²SCAN+rVV10": [-29.7, -25.3, -22.1], "optB88-vdW": [-18.7, -16.2, -14.4], "RPBE": [-44.3, -37.3, -32.4], "range": [25.6, 21.1, 18.0], "range_without_RPBE": [11.0, 9.1, 7.7]}}}, "in_rev-vdW-DF2": {"apart": {"Ru(EtCp)2*": "no bond to the slab"}, "along_the_path": {"before": {"eV_against_the_top_on_the_structures_mesh": -2.1, "parting_Ru1–C30_Å": 2.18, "bonded": "no bond to the slab"}, "top": {"eV_against_the_top_on_the_structures_mesh": 0.0, "parting_Ru1–C30_Å": 2.14, "bonded": "C to 1 Al"}, "after": {"eV_against_the_top_on_the_structures_mesh": -3.87, "parting_Ru1–C30_Å": 5.11, "bonded": "Ru to 4 Al and 1 Ru; C to 1 Al (×2)"}}, "at_the_top": {"bonds_to_the_slab_Å": {"C30–Al(s)": [2.11]}, "own_bonds_Å": {"C2–C6": 1.52, "Ru1–C9": 2.24, "C6–C9": 1.5, "Ru1–C10": 2.2, "C9–C10": 1.44, "Ru1–C12": 2.16, "C10–C12": 1.44, "Ru1–C14": 2.15, "C12–C14": 1.43, "Ru1–C16": 2.17, "C9–C16": 1.44, "C14–C16": 1.44, "C18–C22": 1.54, "C22–C25": 1.5, "C25–C26": 1.39, "Ru1–C28": 2.39, "C26–C28": 1.44, "Ru1–C30": 2.14, "C28–C30": 1.45, "Ru1–H31": 1.95, "C30–H31": 1.17, "Ru1–C32": 2.36, "C25–C32": 1.45, "C30–C32": 1.46}, "bader_charge_e": -0.67, "bader_charges_e": {"Ru1": 0.41, "C2": 0.0, "C6": 0.06, "C9": -0.08, "C10": -0.12, "C12": -0.07, "C14": -0.09, "C16": -0.11, "C18": 0.03, "C22": 0.07, "C25": -0.02, "C26": -0.05, "C28": -0.11, "C30": -0.57, "C32": -0.16}, "work_function_eV": {"the_layer_alone": 3.39, "with_it": 3.46}, "wavenumbers_cm-1": "28i 41 47 56 63 68 81 89 91 104 134 143 156 171 187 219 231 268 304 343 345 355 377 429 438 548 555 596 611 640 650 727 753 759 763 777 786 798 807 821 827 871 872 881 923 946 965 980 1002 1009 1020 1035 1039 1042 1043 1053 1082 1173 1184 1186 1209 1227 1242 1262 1287 1293 1305 1337 1343 1345 1358 1365 1372 1416 1426 1434 1437 1444 1445 1451 1499 2233 2885 2905 2907 2917 2922 2958 2964 2985 2988 2998 3091 3099 3113 3124 3136 3151 3166", "to_the_nearest_spectators_Å": ["H11–H(l) 1.91", "H17–H(l) 2.09"], "structure_Å": "Ru1 0.00 0.00 3.07; C2 2.03 3.61 3.06; H3 2.24 4.58 2.58; H4 2.46 2.81 2.44; H5 2.58 3.62 4.02; C6 0.54 3.41 3.26; H7 0.01 3.55 2.30; H8 0.15 4.20 3.93; C9 0.17 2.09 3.87; C10 -1.16 1.57 4.08; H11 -2.08 2.01 3.72; C12 -1.06 0.40 4.91; H13 -1.89 -0.21 5.25; C14 0.32 0.16 5.19; H15 0.72 -0.66 5.78; C16 1.08 1.19 4.53; H17 2.16 1.30 4.56; C18 2.13 -4.93 4.04; H19 1.29 -5.58 3.75; H20 2.66 -4.65 3.12; H21 2.82 -5.51 4.67; C22 1.61 -3.68 4.78; H23 1.10 -3.99 5.71; H24 2.48 -3.07 5.08; C25 0.68 -2.88 3.93; C26 -0.71 -2.85 4.00; H27 -1.32 -3.33 4.77; C28 -1.21 -2.06 2.91; H29 -2.26 -1.94 2.64; C30 -0.11 -1.84 1.99; H31 -0.16 -0.88 1.34; C32 1.09 -2.07 2.80; H33 2.10 -2.08 2.39; Al(s) -0.11 -2.38 -0.05; H(l) -2.25 3.56 2.61; H(l) 4.04 0.52 5.02"}}, "notes": ["In RPBE the reactant lies above the free molecule at this structure, so barriers and rates from that state mean little there."], "run_times": ["a search for a fragment's layers with the learned potential PET-MAD (302 atoms): 15,722 s on 16 vCPUs (Intel Xeon).", "anneals by molecular dynamics, and relaxations with a learned potential, and not DFT (158 atoms): 149 s on one shared H100.", "relaxations with a learned potential, and not DFT (158 atoms): 2 s on one shared H100.", "rev-vdW-DF2 relaxation of a slab in our DFT code, 5 runs (158 atoms): 230 to 1,224 s each on 16 vCPUs (AMD EPYC, Intel Xeon).", "rev-vdW-DF2 single point on a slab in our DFT code, with a search for lower electronic states, 3 runs (158 to 191 atoms): 59 to 1,234 s each on 16 vCPUs (AMD EPYC, Intel Xeon).", "a search for a fragment's poses with the learned potential PET-MAD (159 atoms): 1,028 s on 16 vCPUs (AMD EPYC).", "a search for a step's saddles with the learned potential PET-MAD, 2 runs (159 to 191 atoms): 8,593 to 9,615 s each on 16 vCPUs (AMD EPYC, Intel Xeon).", "a search for a fragment's poses among spectators with the learned potential PET-MAD (191 atoms): 1,020 s on 16 vCPUs (Intel Xeon).", "rev-vdW-DF2 search for a saddle and its ends in our DFT code, with the learned potential PET-MAD choosing the steps, 2 runs (191 atoms): 2,389 to 7,920 s each on 16 vCPUs (AMD EPYC).", "r²SCAN+rVV10 single point on a slab in our DFT code, with a search for lower electronic states, 2 runs (158 to 191 atoms): 288 to 1,618 s each on 16 vCPUs (AMD EPYC, Intel Xeon).", "optB88-vdW single point on a slab in our DFT code, with a search for lower electronic states, 2 runs (158 to 191 atoms): 125 to 136 s each on 16 vCPUs (AMD EPYC).", "RPBE single point on a slab in our DFT code, with a search for lower electronic states, 2 runs (158 to 191 atoms): 96 to 107 s each on 16 vCPUs (AMD EPYC).", "rev-vdW-DF2 relaxation of a held top in our DFT code, with the learned potential PET-MAD choosing the steps (191 atoms): 408 s on 16 vCPUs (Intel Xeon).", "rev-vdW-DF2 force constants of an adsorbate by finite differences in our DFT code, 6 runs (191 atoms): 1,015 to 3,831 s each on 16 vCPUs (AMD EPYC, Intel Xeon)."]}